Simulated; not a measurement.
{"fragment": "CHCHCH", "formula": "C3H3", "face": "η₂-CuAl(001)", "about": "Part of a network of reactions for the thermal atomic layer deposition of CuAl on itself. The slab was cut from the crystal at rev-vdW-DF2's lattice (a = 12.064, b = 4.085, c = 6.914 Å), and is 11.3 Å thick, with its lowest 70% of atoms held and Al and Cu outermost. That cell is monoclinic, with β = 124.9°. In rev-vdW-DF2 it had the lowest surface energy of 43 endings of 6 low-index faces that aren't polar, each in its smallest cell, at chemical potentials midway between those of the film's equilibria with its two neighbouring solids. In rev-vdW-DF2's tests of this slab with Cl, CO and an adatom, a finer k-mesh than the energies' moved an energy of adsorption by up to 0.02 eV (1.6%), a wider cell (where the site was the same) by 0.01 eV (1.1%), and more held layers by 0.05 eV (3.6%), where the percentages are of those energies' mean size. The film is taken to be this form of the crystal, though it may grow in another, or be amorphous.", "method": "Plane-wave PAW DFT. rev-vdW-DF2 made the structures and vibrations, from starts that learned potentials proposed, and r²SCAN+rVV10, optB88-vdW and RPBE are single points on those structures. optB88-vdW is close kin to rev-vdW-DF2, so their agreement shows little, and RPBE has no dispersion, so it binds large fragments too weakly. A star marks what is adsorbed. Each fragment is alone in its cell on a clean face, where a film that grows is crowded and rough. Energies are electronic, with no zero-point energy unless they say so. The slab is Al60Cu55, with its lowest 80 atoms held, in a cell of 1.23 nm² by 27.5 Å, with a dipole correction. Its k-mesh is 2×2 shifted for structures and 3×3 shifted for energies, which are extrapolated from a Gaussian smearing of 0.2 eV. Each energy had a search for lower electronic states. rev-vdW-DF2's also tested for a magnet, and the other methods have spin only where it found one. Free molecules and solids were relaxed in rev-vdW-DF2 too, in cells and meshes of their own, and each method has one cutoff for them and the slab. Atoms count as bonded within 1.22 times the sum of their covalent radii plus 0.1 Å, and hollows of different stacking aren't told apart. Wavenumbers are with the slab held still, so by the reduced mass the stretch of a bond to one of its atoms is too low, by up to about half where that atom is much the lighter.", "search": "The learned potential PET-MAD relaxed 112 starts, which were made by docking it at random sites. It then tried 64 changes to the lowest. Another learned potential relaxed 144 more starts. DFT relaxed 4 of the proposed structures.", "known_errors": ["Against 9 binding energies of H, O and small molecules on Ru, Rh and Ir, derived from measurements, the mean absolute error was 0.33 eV (29% of the mean size) in rev-vdW-DF2, 0.49 (43%) in r²SCAN+rVV10, 0.33 (29%) in optB88-vdW and 0.29 (25%) in RPBE. In rev-vdW-DF2, all of them were too strong. RPBE's error is mostly that of NH₃ and two alkanes, which it binds too weakly or not at all. In rev-vdW-DF2, 7 differences between them of over 0.2 eV (0.61 on average) were 25% off, and 100% had the right sign. So rev-vdW-DF2 missed our pass mark (0.2 eV and 25%, with differences under 50% off and 85% right in sign). Trends between faces are barely tested. No measured case had a halogen, a precursor or a large ligand, or was on Mo or a compound.", "A random 75 early fragments were searched again, about three times as hard and from another seed. In rev-vdW-DF2 that found a state over 0.1 eV lower (3% of a mean formation energy) in 6 of them, by at most 0.8 eV. The larger ones among them had had about 50 to 65 starts on PET-MAD, where later ones have 112."], "first_starts_that_became_something_else_on_PET-MAD": {"cyclo[CHCHCH]*": 6, "CHCCH* + H*": 2}, "formation_energy_eV": {"reaction": "3 CH4(g) → CHCHCH* + 4.5 H2(g)", "rev-vdW-DF2": 3.18, "r²SCAN+rVV10": 3.64, "optB88-vdW": 3.04, "RPBE": 4.06, "range": "1.02 eV, 29% of their mean size (0.60 eV without RPBE)", "signs": "agree"}, "in_rev-vdW-DF2": {"bonded": "C to 2 Al; C to 1 Al and 1 Cu", "bonds_to_the_slab_Å": {"C1–Al(s)": [2.05, 2.13], "C5–Al(s)": [2.03], "C5–Cu(s)": [2.09]}, "own_bonds_Å": {"C1–H2": 1.1, "C1–C3": 1.43, "C3–H4": 1.1, "C3–C5": 1.4, "C5–H6": 1.1}, "bader_charge_e": -1.85, "bader_charges_e": {"C1": -1.1, "H2": 0.01, "C3": -0.03, "H4": 0.03, "C5": -0.76, "H6": 0.01}, "work_function_eV": {"clean": 4.09, "with_it": 4.0}, "d_band_centre_of_the_bonded_atoms_when_clean_eV": -3.45, "largest_move_of_a_slab_atom_Å": 0.58, "wavenumbers_cm-1": "169 189 253 320 378 424 643 756 792 950 1010 1089 1201 1260 1387 2934 2962 2985", "poses_and_their_eV_above_it_on_the_structures_mesh": [["C to 2 Al; C to 1 Al and 1 Cu", 0.0], ["C to 1 Al and 1 Cu (×2)", 0.37], ["C to 2 Al (×2); C to 1 Al", 0.45]], "structure_Å": "C1 0.00 0.00 1.58; H2 -0.19 0.85 2.26; C3 0.46 -1.18 2.24; H4 0.69 -1.09 3.32; C5 0.62 -2.45 1.68; H6 0.85 -3.24 2.40; Al(s) 1.39 0.79 0.18; Al(s) -1.46 -0.48 0.22; Cu(s) -0.60 -2.93 0.05; Al(s) 1.87 -2.71 0.10"}, "run_times": ["a search for a fragment's poses with the learned potential PET-MAD (121 atoms): 692 s on 16 vCPUs (Intel Xeon).", "relaxations with a learned potential, and not DFT (121 atoms): 26 s on one shared H100.", "rev-vdW-DF2 relaxation of a slab, 5 runs (115 to 121 atoms): 51 to 438 s each on 16 vCPUs (AMD EPYC, Intel Xeon).", "rev-vdW-DF2 single point on a slab, with a search for lower electronic states, 3 runs (115 to 121 atoms): 61 to 698 s each on 16 vCPUs (Intel Xeon).", "r²SCAN+rVV10 single point on a slab, with a search for lower electronic states, 2 runs (115 to 121 atoms): 171 to 282 s each on 16 vCPUs (AMD EPYC, Intel Xeon).", "optB88-vdW single point on a slab, with a search for lower electronic states, 2 runs (115 to 121 atoms): 239 to 266 s each on 16 vCPUs (Intel Xeon).", "RPBE single point on a slab, with a search for lower electronic states, 2 runs (115 to 121 atoms): 43 to 44 s each on 16 vCPUs (AMD EPYC).", "rev-vdW-DF2 force constants of an adsorbate by finite differences in the DFT code (121 atoms): 2,028 s on 16 vCPUs (Intel Xeon)."]}